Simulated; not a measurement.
{"formula": "YVSi", "space_group": "P4/nmm", "property": "magnetic moments under pressure", "method": {"name": "r²SCAN, from cells of slightly less and more volume with the shape and atoms relaxed, at 0 K", "program": "dft", "known_error": "In our tests of r²SCAN on three strongly magnetic metals, the net moment's fall with pressure was within 12% of the measured one in two of them, but three times too small in YFe₂, and in 29 crystals whose d ln m/d ln V was 1 or more, another meta-GGA found no magnetic order in half, and typically differed by a factor of two in the rest."}, "notes": ["The remaining notes are on the crystal's structure and ground state.", "r²SCAN can give a metal moments that are too large, or that the real one lacks, and can choose the wrong order."], "caution": "Some of these results are doubtful; see the notes after them.", "structure": {"origin_choice": 2, "cell": {"a": 3.856, "c": 7.673}, "sites": [["Y", "2c", 0.25, 0.25, 0.3472], ["V", "2a", 0.75, 0.25, 0], ["Si", "2c", 0.25, 0.25, 0.7834]], "relaxed_in": "r²SCAN", "starting_structure": "a calculated one from the Alexandria database"}, "values": {"log_moment_slope_with_log_volume": null, "hydrostatic_bulk_modulus_GPa": 101}, "ground_state": {"method": "r²SCAN", "program": "dft", "energy_above_hull_meV_per_atom": 42, "magnetic_order": "ferromagnetic"}, "notes_on_the_results": {"notes": ["With 2% less and more volume (steps of 0.02 in ln V), and the shape and atoms relaxed, in the same magnetic order, the pressure changes by +2.10 and −1.92 GPa, which is a bulk modulus of 101 GPa. Each 1% of volume changes a by 0.29% and c by 0.42%.", "The integral of the spin density's size, which is 0.23 μB per atom, changes by +0.94% when squeezed and by −1.60% when stretched. Those make no single slope, as where the spin state changes. The squeezed side alone gives a d ln m/d ln V of −0.47 and the stretched side −0.80, and neither counts as a result."]}, "run_times": {"this_property": ["r²SCAN relaxation in a fixed cell, 5 runs (6 atoms, 810 k-points, spin-polarised): from 7 s (2 steps) to 20 s (4 steps) on 16 vCPUs, summing to 64 s."]}}